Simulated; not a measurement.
{"what": "The passage of one Ga atom through monolayer 1H-WS₂ with one W vacancy.", "series": ["Metals through monolayer 1H-WS₂ with one W vacancy (the metal changes)", "Ga through openings in monolayer 1H-WS₂ (the opening changes)", "Ga through sheets with one metal vacancy (the sheet changes)"], "method": "Plane-wave PAW DFT in our DFT code, with a smooth cutoff about 360 eV, Gaussian smearing of 0.01 eV, a dipole correction and a search for lower electronic states at each minimum and top. Structures, and every value that names no other method, are from r²SCAN+rVV10 on Γ alone, at its own lattice constant. The values of HSE06+rVV10, rev-vdW-DF2, RPBE are single points at those structures, and not their own minima or saddles. HSE06's rVV10 has our DFT code's own fitted damping. RPBE has no dispersion. Each value under energies includes the change that r²SCAN+rVV10 gave on a Γ-centred 3×3 k-mesh. The periodic cell is neutral, with one guest, and the sheet free-standing, with no substrate, metal film or field. Energies are static, with no zero-point or thermal terms, and with collinear spin and no spin–orbit coupling.", "search": "The learned potential PET-MAD-S 1.6 proposed the structures: it dropped the atom on up to ten spots of each face (or of one, where they're alike) and put it at 16 random places in the sheet, all within 2.4 Å of the defect's middle. The minima and tops given here were then relaxed in r²SCAN+rVV10, with every atom free and the cell fixed, the tops by a climbing elastic band. The atom was also dropped into the widest channel in r²SCAN+rVV10 itself. The path is the lowest over all those hops, which may be joined through copies by symmetry. Hops that looked far lower than the highest weren't climbed. No path was tried on which the atom stays behind in place of one of the sheet's, so a lower route may exist.", "lab_check": "The barriers are unchecked, as we found no measured one for a metal's passage through a known opening. Against related measurements, mostly on supported sheets or bulk crystals, r²SCAN+rVV10 missed two of our marks. Taking a top under the free atom's energy plus 0.3 eV as passable, it gave 4 of 5 reported outcomes (3 of them inferred with DFT's help), but not the only one that was blocked, Au at bilayer silica. For K on graphene it gave a binding 46% (0.46 eV) stronger, and a height just over 7% lower, than those on graphite, against marks of 25% and 7%. It met our marks on 6 bond lengths in graphene's holes (1.2% off on average; 4 are EXAFS fits of N-doped carbon powders) and on adatoms' sites and magnetism (5 of 6 right, but not Co's site).", "known_errors": "The search can miss a lower path or minimum. A second one, with other random starts and twice the effort, moved 5 of 58 random cases' barriers by over 0.1 eV: one down by 0.4 eV (53%), and four up by 8 to 14%. Another learned potential led DFT to a barrier over 0.1 eV lower in 2 of 27 (by 4 to 5%), and to such a deeper minimum in 1 of 28 (by 7% of its binding). Cells about twice as large moved 10 barriers by 0.05 eV on average (1.5% of their mean, but 45% of the smallest), and their binding energies by up to 7%, though the cases that depend most on the k-mesh weren't among them. In 4 cases VASP, on the same structures, differed by up to 0.02 eV in the barrier (at most 8%) and up to 0.13 eV in the binding energy (29% of that one).", "definitions": "A minimum counts if the guest has pulled none of the sheet's atoms from its place and lies within 3.2 Å of the defect's axis, or else only where no other was found. A landing is the lowest such one that an atom dropped from that side relaxed into, which can lie within the sheet, or at which the proposed paths stopped at over 2.1 Å from the middle on that side, if the way from there has the same top. A barrier is the path's top over that landing, so it leaves out the energy to get away again afterwards. The binding energy is the free atom's and the empty sheet's, less that of the deepest minimum that counts, which needn't lie on the path. A height is over the sheet's middle plane, as that lies about the atom. The solid metal is α-Ga.", "empty_sheet": {"cell": "W26S54", "unstrained_lattice_constant_A": 3.17, "faces_are_alike": true, "widest_straight_channel_radius_to_the_nuclei_A": 1.91, "cell_moment_muB": {"r²SCAN+rVV10": 0.0, "HSE06+rVV10": 0.0, "rev-vdW-DF2": 0.0, "RPBE": 0.0}, "highest_filled_and_lowest_empty_level_from_the_upper_vacuum_eV": {"r²SCAN+rVV10": [-5.85, -5.22], "HSE06+rVV10": [-6.18, -5.13]}, "about": "This is the lowest form that was found from starts near the plain cut. One whose atoms have hopped to other sites could be lower.", "largest_move_as_the_opening_relaxed_A": 0.09}, "free_atom_moment_muB": {"r²SCAN+rVV10": 1.0, "HSE06+rVV10": 1.0, "rev-vdW-DF2": 1.0, "RPBE": 1.0}, "outcome": "From above the atom relaxes as far as it does from below, so no barrier was found on the way in. What holds it back is the depth of its minimum. In r²SCAN+rVV10 the opening holds the atom 4.3 eV more tightly than the perfect sheet does, so getting away costs more than passing.", "energies": {"barrier_from_above_eV": {"r²SCAN+rVV10": 0.0}, "binding_energy_eV": {"r²SCAN+rVV10": 5.23, "HSE06+rVV10": 5.81, "rev-vdW-DF2": 4.42, "RPBE": 3.83}, "deepest_minimum_over_the_solid_metal_eV": {"r²SCAN+rVV10": -2.2}, "deepest_minimum_over_an_adatom_on_the_perfect_sheet_eV": {"r²SCAN+rVV10": -4.27, "HSE06+rVV10": -4.8, "rev-vdW-DF2": -3.54, "RPBE": -3.53}}, "agreement": {"binding_energy": "The 4 functionals span 1.98 eV (38% of r²SCAN+rVV10's value), and agree on the sign."}, "landing_from_above": {"height_A": -0.0, "nearest_neighbours_A": {"S": [2.45, 2.45, 2.45, 2.45, 2.45, 2.45], "W": [3.25, 3.25, 3.26, 3.26, 3.26, 3.26]}, "guest_hirshfeld_moment_muB": 0.09, "guest_bader_charge_e": 1.33, "largest_move_of_a_sheet_atom_A": 0.08, "cell_moment_muB": {"r²SCAN+rVV10": 3.0, "HSE06+rVV10": 3.0, "rev-vdW-DF2": 3.0, "RPBE": 3.0}, "highest_filled_and_lowest_empty_level_from_the_upper_vacuum_eV": {"r²SCAN+rVV10": [-5.69, -5.12], "HSE06+rVV10": [-5.96, -4.98]}}, "structures": {"about": "Cartesian positions in Å, from r²SCAN+rVV10, of the guest and of 24 of the sheet's atoms about its way.", "cell": [[14.265, 8.236, 0.0], [-14.265, 8.236, 0.0], [0.0, 0.0, 17.0]], "empty": ["W 3.18 -0.07 0.00", "S -3.12 1.80 1.54", "S -3.12 1.80 -1.54", "S 1.66 -0.96 1.56", "S 1.66 -0.96 -1.56", "W -1.53 2.79 0.00", "S 0.00 1.92 1.56", "S 0.00 1.91 -1.56", "S -1.59 4.62 -1.56", "W 1.53 2.79 0.00", "S 3.12 1.80 1.54", "S 3.12 1.80 -1.54", "W -1.65 -2.72 0.00", "S 0.00 -3.61 1.54", "S 0.00 -3.61 -1.54", "W 1.65 -2.72 0.00", "S 3.21 -3.69 -1.56", "S -3.21 -3.69 1.56", "S -3.21 -3.69 -1.56", "S -4.80 -0.94 1.56", "S -4.80 -0.94 -1.56", "W -3.18 -0.07 0.00", "S -1.66 -0.96 1.56", "S -1.66 -0.96 -1.56"], "landing_from_above": ["Ga 0.00 0.00 0.00", "W 3.26 -0.03 0.00", "S -3.16 1.82 1.55", "S -3.16 1.82 -1.55", "S 1.65 -0.95 1.54", "S 1.64 -0.95 -1.54", "W -1.60 2.83 0.00", "S 0.00 1.90 1.54", "S 0.00 1.90 -1.54", "S -1.59 4.62 -1.58", "W 1.61 2.83 0.00", "S 3.16 1.83 1.55", "S 3.16 1.83 -1.55", "W -1.65 -2.81 0.00", "S 0.00 -3.65 1.55", "S 0.00 -3.65 -1.55", "W 1.65 -2.81 0.00", "S 3.21 -3.69 -1.58", "S -3.21 -3.69 1.58", "S -3.21 -3.69 -1.58", "S -4.80 -0.94 1.58", "S -4.80 -0.94 -1.58", "W -3.26 -0.03 0.00", "S -1.65 -0.95 1.54", "S -1.65 -0.95 -1.54"]}, "run_times": ["relaxation with r²SCAN+rVV10 in our DFT code (3 atoms): 5 s on 8 vCPUs (AMD EPYC).", "starting structures, relaxed by the learned potential PET-MAD-S 1.6 (80 atoms): 46 s on 4 vCPUs (AMD EPYC).", "r²SCAN+rVV10 relaxations in our DFT code, with searches for lower electronic states, 25 runs (80 to 81 atoms): 65 to 515 s each on 16 vCPUs (AMD EPYC, AMD EPYC 9755, Intel Xeon).", "a search for resting places and paths, by the learned potential PET-MAD-S 1.6 (81 atoms): 241 s on 8 vCPUs (AMD EPYC).", "single points in our DFT code, with searches for lower electronic states, by r²SCAN+rVV10, rev-vdW-DF2, RPBE, 3 runs (1 to 81 atoms): 283 to 602 s each on 16 vCPUs (AMD EPYC, Intel Xeon).", "HSE06+rVV10 single point in our DFT code, started from r²SCAN+rVV10's, with searches for lower electronic states (81 atoms): 53 s on one H100.", "HSE06+rVV10 single point in our DFT code, started from r²SCAN+rVV10's, with searches for lower electronic states, 2 runs (1 to 80 atoms): 25 to 37 s each on one H200.", "r²SCAN+rVV10 relaxation of the solid metal in our DFT code (4 atoms): 23 s on 8 vCPUs (AMD EPYC)."]}